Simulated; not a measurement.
{"formula": "Ca5Ag3", "space_group": "I4/mcm", "property": "surface energy and work function", "of": {"face": "(1 1 0)", "termination": "half a plane of Ca2Ag2, with 2 Ca at 0.91 Å beneath it as cut"}, "method": {"name": "r²SCAN on a slab", "program": "dft", "known_error": "In our r²SCAN tests, work functions were 0.2 eV too low on average and up to 0.7 (37 faces of 16 crystals), and five elements' mean surface energies within 21% of measurement; compounds' are untested."}, "notes": ["The surface stress is rough: in our test on one face of a metal, it went from 0.8 to 1.9 N/m with the mesh and the thickness.", "The cut leaves half of one plane on each side, and a face that ends in a whole plane can have very different values.", "The cut breaks 21.4 Ca–Ag (3.14 to 3.74 Å) and 11.9 Ca–Ca (3.63 to 3.67 Å) bonds per nm², for the two new faces together.", "The slab is bare and stoichiometric. A learned potential (PET-OMat) chose its cut and starting positions, from which r²SCAN relaxed it. A reconstruction may have been missed, and no other thickness was tried."], "values": {"surface_energy_J_per_m2": 0.75, "work_function_eV": 2.79, "tensile_surface_stress_averaged_over_directions_N_per_m": 0.5, "outer_atoms_move_out_from_slab_middle_A": {"Ca": 0.11, "Ag": -0.43}}, "structure": {"cell": {"a": 7.951, "c": 14.966}, "sites": [["Ca", "4c", 0, 0, 0], ["Ca", "16l", 0.1692, 0.6692, 0.1451], ["Ag", "4a", 0, 0, 0.25], ["Ag", "8h", 0.3752, 0.8752, 0]], "relaxed_in": "r²SCAN", "starting_structure": "a measured one from the Crystallography Open Database", "slab": {"atoms": 32, "thickness_A": 11.2, "surface_cell": {"a": 9.36, "b": 9.36, "gamma": 106.2}}}, "ground_state": {"method": "r²SCAN", "program": "dft", "energy_above_hull_meV_per_atom": 0, "magnetic_order": "none"}, "notes_on_the_results": {"notes": ["Another cut of this face gives 0.72 J/m², as the mean of its two sides."]}, "run_times": {"this_property": ["The learned potential PET-OMat, first guess at the structure, which DFT may not use (16 atoms): 10 s on 4 vCPUs (AMD EPYC).", "The learned potential PET-OMat, screening and relaxations of candidate slabs, 3 runs (at most 112 atoms): from 57 s (1 face) to 4.2 min (13 faces) on 16 vCPUs (AMD EPYC), summing to 6.1 min.", "r²SCAN relaxation in a fixed cell, 7 runs (cell with vacuum): from 41 s (32 atoms, 25 k-points, 4 steps) to 4.8 min (64 atoms, 12 k-points, 5 steps) on 16 vCPUs (Intel Xeon), summing to 13 min.", "r²SCAN single point, 11 runs: from 28 s (32 atoms, 36 k-points, cell with vacuum) to 3.0 min (32 atoms, 42 k-points, cell with vacuum) on 16 vCPUs, summing to 13 min.", "Together these used 8.6 vCPU-hours.", "These runs were for 7 cuts of its faces together."]}}